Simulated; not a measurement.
{"material": "amorphous Sb₁₁Se₈₉", "family": "selector and phase-change alloys", "design": {"base": "Se", "second": "Sb", "second_percent": 11, "third": null, "third_percent": 0, "fourth": null, "fourth_percent": 0}, "nominal_atomic_percent": {"Sb": 11.0, "Se": 89.0}, "method": "One cell of this glass. A learned potential (a NEP) made a melt of about 100 atoms at 1400 K. The DFT code then cooled it on r²SCAN+rVV10's own forces, from 1200 to 300 K at 14 K/ps under 0.3 GPa, at Γ, with large-core PAW datasets, a cutoff of 300 eV, a smearing of 0.15 eV, steps of 10 fs and a loose convergence of the electrons. It then relaxed the atoms and the volume at 0 K, with its usual datasets. One cell's values scatter about the glass's. The load was chosen to bring six trial glasses near their measured densities when a learned potential cooled them. So fast a quench leaves more disorder than a real glass has, and the composition may really crystallise or unmix. The DFT code calculated the cells in r²SCAN+rVV10 at Γ, without spin. A cell counts as relaxed if no force is over 0.15 eV/Å. A learned potential proposes how the ions follow a strain or a field, and directions in which it slides are pinned. That can leave one cell's modulus a fifth too high. The moduli are Voigt's averages, an upper bound. Neighbours are counted within 0.4 Å of the sum of their covalent radii but not across four-membered rings, and their means are over the atoms. The mean bond length averages each kind of bond's median. The formation energy is from the elements' crystals, in the same build and at the same cutoff but on their own k-meshes, with no correction. The electrons' responses are plain r²SCAN's. ε∞ and the Born charges are by perturbation theory, on a shifted 2×2×2 mesh. The spectrum is the DFT code's, of independent electrons on a 2×2×2 mesh, with the empty bands raised by HSE06's shift. Tauc's line is fitted where α is 100,000 to 400,000 per cm. The index is at 1550 nm, from that spectrum alone. The index leaves out the defects' absorption, below the Tauc gap or under 0.25 eV in r²SCAN. From that cut up to the foot of the range of Tauc's fit, or to 0.2 eV above the cut if that is higher, ε₂ is capped by a curve of Tauc's form, (1 − cut/E)², which is scaled to meet the spectrum there, so that ε₂ falls to zero with no step. That shape is a choice. The cut, and the share of ε₂ that the cap keeps, are the whole glass's. A nearly gapless cell's index can be a fifth from the others'.", "check_against_measurements": "None of these values has been checked against measurements.", "atoms_in_the_cell": {"Sb": 12, "Se": 92}, "density_g_per_cm3": 4.371, "youngs_modulus_gpa": null, "mean_coordination": 2.115, "mean_bond_length_angstrom": 2.44, "formation_energy_ev_per_atom": 0.009, "static_dielectric_constant": 9.361, "refractive_index": 2.66, "tauc_gap_ev": 1.659, "bulk_modulus_gpa": null, "shear_modulus_gpa": null, "electronic_dielectric_constant": 7.25, "hse06_gap_between_levels_at_gamma_ev": 1.865, "failures": [], "structure_relaxed_by_dft": {"cubic_cell_side_angstrom": 14.911, "positions_angstrom": {"Sb": [[0.541, 10.338, 1.794], [3.946, 3.278, 13.616], [12.555, 11.204, 11.655], [0.612, 2.654, 7.905], [7.823, 3.909, 6.052], [1.915, 0.301, 5.231], [13.977, 7.887, 6.38], [7.09, 0.938, 2.288], [12.654, 10.992, 4.215], [5.126, 10.342, 9.625], [10.168, 6.458, 6.262], [1.327, 5.109, 10.715]], "Se": [[4.294, 5.095, 11.675], [6.043, 12.25, 8.158], [9.735, 8.182, 12.447], [5.319, 4.464, 5.802], [4.151, 0.954, 0.961], [14.474, 12.699, 1.075], [5.024, 11.502, 11.938], [5.063, 1.497, 12.035], [10.339, 2.307, 0.401], [7.163, 6.053, 13.948], [6.411, 12.16, 0.229], [9.767, 7.96, 8.354], [6.602, 4.689, 12.126], [8.667, 4.856, 3.771], [5.839, 14.214, 14.033], [0.122, 11.803, 11.265], [8.037, 12.325, 9.413], [13.776, 4.328, 11.154], [4.893, 8.875, 1.351], [14.521, 14.825, 6.462], [3.456, 0.065, 11.057], [2.736, 10.462, 8.649], [3.185, 14.843, 7.544], [0.014, 8.893, 9.834], [11.826, 0.538, 14.792], [11.375, 13.93, 5.171], [13.021, 9.532, 2.111], [11.827, 7.882, 4.886], [8.132, 11.528, 13.664], [6.157, 6.936, 8.797], [14.607, 13.822, 12.509], [0.645, 6.3, 5.063], [5.92, 3.298, 2.625], [0.621, 7.102, 2.817], [12.538, 5.584, 9.628], [0.624, 2.757, 1.972], [10.562, 5.345, 0.647], [9.539, 13.372, 6.416], [12.638, 5.319, 1.799], [2.486, 5.983, 1.937], [11.631, 12.383, 9.495], [13.243, 11.637, 7.92], [7.673, 14.08, 10.923], [14.219, 0.831, 11.233], [8.189, 7.051, 4.67], [3.223, 12.994, 12.294], [5.144, 4.933, 8.131], [7.493, 8.207, 13.072], [12.725, 4.423, 7.587], [11.914, 1.113, 10.823], [1.38, 7.631, 11.271], [11.82, 0.79, 8.485], [9.687, 10.999, 6.77], [0.486, 9.067, 14.45], [12.71, 8.804, 10.607], [2.277, 14.399, 1.113], [3.76, 2.4, 2.892], [8.621, 12.711, 2.906], [13.47, 1.862, 2.601], [14.183, 13.093, 3.377], [3.436, 11.854, 5.312], [1.281, 5.212, 8.163], [10.975, 2.804, 7.666], [4.72, 12.844, 3.607], [10.756, 14.043, 13.284], [10.832, 13.301, 2.836], [4.472, 6.914, 2.669], [10.838, 8.846, 14.476], [14.846, 10.136, 5.441], [8.688, 10.358, 3.269], [4.656, 8.489, 6.257], [2.56, 9.873, 13.666], [3.098, 2.076, 8.509], [1.56, 2.288, 13.231], [0.317, 3.65, 14.703], [2.952, 8.233, 7.867], [4.178, 8.232, 14.129], [3.508, 12.442, 1.642], [9.798, 7.518, 1.156], [6.399, 1.73, 8.482], [1.332, 2.793, 5.397], [7.88, 10.305, 5.465], [8.316, 0.996, 9.6], [12.498, 3.813, 3.551], [3.535, 9.602, 4.552], [10.266, 12.035, 14.457], [6.22, 0.558, 6.442], [8.392, 6.444, 9.503], [0.062, 13.205, 8.147], [8.224, 1.348, 5.43], [7.599, 0.747, 14.623], [9.496, 1.95, 2.584]]}}, "notes_on_the_results": {"why_null": "Values of youngs_modulus_gpa, bulk_modulus_gpa and shear_modulus_gpa that aren't known to be sound are left out."}, "run_times": ["melt and quench on a learned NEP in LAMMPS, and an anneal on PET-MAD-S 1.6, of which only 4 hot melts are used here, 6 runs (97 to 104 atoms): 907 to 1,005 s each on 4 vCPUs (AMD EPYC).", "r²SCAN+rVV10 dynamics in the DFT code, for one of a quench's four stages, 16 runs (97 to 104 atoms): 2,729 to 6,317 s each on 16 vCPUs (Intel Xeon).", "r²SCAN+rVV10 relaxation, 4 runs (97 to 104 atoms): 154 to 440 s each on 8 vCPUs (AMD EPYC, Intel Xeon).", "r²SCAN+rVV10 elastic constants in the DFT code, with the ions' moves proposed by the learned potential PET-MAD-S 1.6, 4 runs (97 to 104 atoms): 200 to 501 s each on 16 vCPUs (AMD EPYC, Intel Xeon).", "r²SCAN optical spectrum and HSE06 levels in the DFT code, 4 runs (97 to 104 atoms): 243 to 378 s each on 16 vCPUs (Intel Xeon).", "r²SCAN response to a field in the DFT code, 4 runs (97 to 104 atoms): 387 to 1,143 s each on 16 vCPUs (AMD EPYC, Intel Xeon).", "r²SCAN+rVV10 force constants in the DFT code, along moves proposed by the learned potential PET-MAD-S 1.6, 4 runs (97 to 104 atoms): 132 to 204 s each on 16 vCPUs (AMD EPYC, Intel Xeon)."]}